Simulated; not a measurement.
{"formula": "CuNbO3F", "space_group": "P-1", "property": "surface energy and band edges", "of": {"face": "(1 0 0)", "termination": "F, with CuNbO2 at 0.38 Å beneath it as cut"}, "method": {"name": "r²SCAN on a slab, with HSE06 for the band edges that are marked so", "program": "dft", "known_error": "Magnets with a gap are untested, and on ten faces of other crystals ionisation energies were on average 0.8 eV too low in r²SCAN and 0.4 eV off in HSE06, and up to 1.7 and 1.1 too low."}, "notes": ["The slab was started in the crystal's magnetic order, and no other was tried at the face.", "The band edges are the crystal's own, and leave out the face's states in the gap.", "The moments are sizes, for each element's outermost atoms, however deep those lie. Each is within a sphere whose radius is about 0.4 of its atom's shortest bond, so a change in that bond at the face changes the value by that alone.", "The cut breaks 5.0 Cu–F (1.97 Å) and 5.0 Nb–O (1.97 Å) bonds per nm², for the two new faces together.", "The slab's atoms weren't shaken in DFT, so any distortion that orders the orbitals at the face may have been missed. In our tests with a U on six faces whose ions have a choice of orbitals, shaking lowered two surface energies, by 12 and 23%.", "The slab is bare and stoichiometric. A learned potential (PET-OMat) chose its cut and starting positions, from which r²SCAN relaxed it, with its middle held. A reconstruction may have been missed.", "The remaining notes are on the crystal's structure and ground state.", "r²SCAN can choose the wrong magnetic order, or give one to a crystal that really has none."], "caution": "Some of these results are doubtful; see the notes after them.", "structure": {"cell": {"a": 3.779, "b": 6.62, "c": 6.593, "alpha": 66.76, "beta": 86.75, "gamma": 81.34}, "sites": [["Cu", "2i", 0.2136, 0.3552, 0.1914], ["Nb", "2i", 0.2352, 0.1641, 0.7798], ["O", "2i", 0.1759, 0.3955, 0.8878], ["O", "2i", 0.2217, 0.3079, 0.4892], ["O", "2i", 0.2516, 0.9179, 0.1458], ["F", "2i", 0.3331, 0.85, 0.7588]], "relaxed_in": "r²SCAN", "starting_structure": "a measured one from the Crystallography Open Database", "slab": {"atoms": 120, "thickness_A": 18.7, "surface_cell": {"a": 7.27, "b": 11.03, "gamma": 89.7}}}, "values": {"surface_energy_J_per_m2": 0.67, "ionisation_energy_eV": 7.61, "electron_affinity_eV": 5.85, "ionisation_energy_hse06_eV": 8.78, "electron_affinity_hse06_eV": 4.76, "gap_at_face_eV": 1.61, "filled_surface_states_above_valence_top_eV": 0.14, "tensile_surface_stress_averaged_over_directions_N_per_m": 1.1, "outer_atoms_move_out_from_slab_middle_A": {"F": 1.26}, "moment_within_spheres_of_topmost_atoms_μB": {"Cu": 0.67}, "their_moment_within_spheres_in_the_crystal_μB": {"Cu": 0.69}}, "ground_state": {"method": "r²SCAN", "program": "dft", "energy_above_hull_meV_per_atom": 27, "magnetic_order": "antiferromagnetic"}, "notes_on_the_results": {"notes": ["Relaxing moves F atoms by up to 1.8 Å, so the values are of a face that has rearranged, and may no longer end as it was cut.", "The surface stress isn't converged with thickness: a thinner slab gives 0.9 N/m.", "The remaining notes are on the crystal's structure and ground state.", "Without a U, the gap in r²SCAN of a compound with moments on an open d shell can be several times too narrow."]}, "run_times": {"this_property": ["The learned potential PET-OMat, first guess at the structure, which DFT may not use (24 atoms): 11 s on 4 vCPUs (AMD EPYC).", "The learned potential PET-OMat, screening and relaxations of candidate slabs, 4 runs: from 3.1 min (at most 96 atoms, 1 face) to 9.3 min (at most 96 atoms, 12 faces) on 16 vCPUs (AMD EPYC), summing to 23 min.", "r²SCAN relaxation in a fixed cell, 3 runs (spin-polarised, cell with vacuum): from 33 s (48 atoms, 10 k-points, 5 steps) to 66 s (72 atoms, 6 k-points, 7 steps) on 16 vCPUs (AMD EPYC), summing to 2.4 min.", "r²SCAN single point, 5 runs (spin-polarised): from 17 s (24 atoms, 42 k-points) to 4.2 min (72 atoms, 6 k-points, cell with vacuum) on 4 vCPUs, summing to 6.5 min.", "r²SCAN single point (48 atoms, 12 k-points, spin-polarised, cell with vacuum): 39 s on 16 vCPUs (AMD EPYC).", "r²SCAN relaxation in a fixed cell, 5 runs (spin-polarised, cell with vacuum): from 90 s (72 atoms, 10 k-points, 6 steps) to 8.4 min (144 atoms, 6 k-points, 9 steps) on 16 vCPUs (AMD EPYC), summing to 18 min.", "r²SCAN single point, 10 runs (spin-polarised): from 19 s (48 atoms, 4 k-points, cell with vacuum) to 6.1 min (144 atoms, 12 k-points, cell with vacuum) on 16 vCPUs (AMD EPYC), summing to 16 min.", "r²SCAN single point with band energies, 5 runs (spin-polarised): from 10 s (24 atoms, 24 k-points, bands at 1 k-point) to 12 min (144 atoms, 12 k-points, bands at 17 k-points, cell with vacuum) on 16 vCPUs (AMD EPYC), summing to 21 min.", "HSE06 single point with band energies (24 atoms, 24 k-points, bands at 3 k-points, spin-polarised): 52 s on 16 vCPUs (AMD EPYC).", "HSE06 single point, 4 runs (spin-polarised, cell with vacuum): from 97 s (48 atoms, 4 k-points) to 21 min (96 atoms, 6 k-points) on 16 vCPUs (AMD EPYC), summing to 30 min.", "Together these used 30 vCPU-hours.", "These runs were for 4 cuts of its faces together."]}}